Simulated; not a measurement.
{"formula": "NaCuPd2F8", "space_group": "C2/m", "property": "orbital make-up of the electronic states", "method": {"name": "r²SCAN+U (U = 3 eV on Cu), with Löwdin's projections of the states", "program": "our DFT code", "known_error": "In our tests on eleven compounds of Cr to Ni, VASP's U, which acts on other orbitals than our DFT code's, gave the d states 1 to 9 points more of the valence edge, in one made the lowest empty state another band's, and moved the d states' centre up by up to 0.4 eV and the anion's p down by up to 0.6 in the five where those were compared, while another choice of orbitals often changes a share by 10 to 60% of itself."}, "notes": ["Our DFT code projects the states on free atoms' orbitals, made orthogonal by Löwdin's method, and our own script averages over energy, so counts and shares are approximate.", "A shell's centre is the mean energy of the middle 80% of its filled states, over all its element's atoms, and its marks are the means around their 10% and 90% points. Its count includes its share of the bonds, so a formally empty shell has one too.", "What a shell has below the lowest energy that is counted, as in the 2s bands of N, O and F, is left out, so its count can be short.", "Energies are from the valence-band top, and states are counted down to −12 eV. A shell may have gaps between its marks, so its centre is a mean and needn't be a level. Weight in a distant band can pull a mark far out, and the centre too.", "The U lowers the filled states of the shell that it acts on and raises the empty ones, so these figures depend on its size.", "The shares of the highest filled and the lowest empty state are means over any states that are degenerate with them. Those within 0.3 eV can differ, since a flatter band nearby can outweigh that state.", "The rest of the states lies in shells that aren't named, such as most elements' outer s, or in no orbital, as between the atoms. Most metals' empty p shells aren't projected on, so their neighbours' counts and shares take in part of that weight.", "The remaining notes are on the crystal's structure and ground state.", "r²SCAN+U can choose the wrong magnetic order, or give one to a crystal that really has none.", "Where Cu is beyond divalent, the gap and the moments can be false: r²SCAN with a U gave both to LaCuO₃, whose films are paramagnetic metals (Wang et al., arXiv:2504.07369, 2025)."], "caution": "The crystal's structure or ground state is in some doubt; see the notes after the results.", "structure": {"cell": {"a": 6.785, "b": 6.54, "c": 7.034, "beta": 94.92}, "sites": [["Na", "2a", 0, 0, 0], ["Cu", "2c", 0, 0, 0.5], ["Pd", "4i", 0.4869, 0, 0.7431], ["F", "4i", 0.2823, 0, 0.5184], ["F", "4i", 0.3231, 0, 0.0335], ["F", "8j", 0.0057, 0.1999, 0.2669]], "relaxed_in": "r²SCAN+U (U = 3 eV on Cu)", "starting_structure": "a calculated one from the Alexandria database"}, "values": {"filled_shells": {"Cu 3d": {"electrons_per_atom": 9.1, "centre_eV": -4.3, "lower_mark_eV": -6.6, "upper_mark_eV": -2.4}, "Pd 4d": {"electrons_per_atom": 8.1, "centre_eV": -2.34, "lower_mark_eV": -6.1, "upper_mark_eV": -0.7}, "F 2p": {"electrons_per_atom": 5.6, "centre_eV": -4.42, "lower_mark_eV": -6.4, "upper_mark_eV": -2.2}}, "shares_within_0.3_eV_of_the_valence_band_top_percent": {"Pd 4d": 75, "F 2p": 18, "Cu 3d": 1, "the rest": 6}, "shares_within_0.3_eV_of_the_conduction_band_bottom_percent": {"Pd 4d": 69, "F 2p": 24, "Cu 3d": 1, "the rest": 6}, "shares_of_the_highest_filled_state_percent": {"Pd 4d": 74, "F 2p": 20, "the rest": 6}, "shares_of_the_lowest_empty_state_percent": {"Pd 4d": 70, "F 2p": 22, "Cu 3d": 2, "the rest": 7}}, "ground_state": {"method": "r²SCAN+U", "program": "our DFT code", "energy_above_hull_meV_per_atom": 58, "magnetic_order": "antiferromagnetic"}, "notes_on_the_results": {"notes": ["The remaining notes are on the crystal's structure and ground state.", "The electrons with a U may settle in several states, and this is the lowest that a search found in this cell.", "The crystal has moments on Pd, which has no U, and in our tests on such compounds the gap in r²SCAN+U was typically a third of HSE06's."]}, "run_times": {"this_property": ["Our DFT code, r²SCAN+U single point with density of states (24 atoms, 96 k-points, 672-point k-mesh for the density of states, spin-polarised): 98 s on 16 vCPUs (AMD EPYC)."]}}